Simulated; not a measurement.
{"formula": "ZrRu5Ga4", "space_group": "P4/mmm", "property": "Bader charges", "method": {"name": "r²SCAN, with Bader's analysis of the density", "program": "our DFT code", "known_error": "In our tests on over 100 crystals, our DFT code's and VASP's mean charges of an element differed by 0.01 e in the median, and by about 0.3 e at most, in perchlorates, where our DFT code's match a calculation with all the electrons."}, "notes": ["Sites are numbered by element in the order of the structure's list, and are given only where an element's atoms differ by 0.05 e or more.", "A Bader charge is not an oxidation state: in a salt it's usually smaller, and in an alloy it also counts how the atoms share the space.", "Our own script averages the atoms' charges, and gives any maximum of the density on a bond between two like atoms of a non-metal or metalloid to those atoms.", "Electrons between the atoms, as in an electride, count as an atom's unless the density has a maximum there."], "caution": "The crystal's structure or ground state is in some doubt; see the notes after the results.", "structure": {"cell": {"a": 3.089, "c": 14.969}, "sites": [["Zr", "1a", 0, 0, 0], ["Ru", "1d", 0.5, 0.5, 0.5], ["Ru", "2h", 0.5, 0.5, 0.1105], ["Ru", "2h", 0.5, 0.5, 0.3048], ["Ga", "2g", 0, 0, 0.2076], ["Ga", "2g", 0, 0, 0.402]], "relaxed_in": "r²SCAN", "starting_structure": "a calculated one from the Alexandria database"}, "values": {"mean_charges_e": {"Zr": 1.55, "Ru": -0.71, "Ga": 0.51}, "charges_of_unlike_sites_e": {"Ru1": -0.53, "Ru2": -0.96, "Ru3": -0.55, "Ga1": 0.47, "Ga2": 0.54}, "mean_basin_volumes_Å3": {"Zr": 12.0, "Ru": 17.1, "Ga": 11.3}}, "ground_state": {"method": "r²SCAN", "program": "our DFT code", "energy_above_hull_meV_per_atom": 73, "magnetic_order": "ferromagnetic", "kind_of_order_is_decided_in_this_method": false}, "notes_on_the_results": {"notes": ["The remaining notes are on the crystal's structure and ground state.", "The magnetic order is undecided, since the lowest states are too close to rank with confidence. DFT often gives a metal weak moments that the real one lacks, so this one's may not be real.", "The ground state leaves out spin–orbit coupling, which is strong on Ru, and can change or remove the moments, and with them the order and any gap."]}, "run_times": {"this_property": ["Our DFT code, r²SCAN single point with Bader charges (10 atoms, 676 k-points, spin-polarised): 41 s on 16 vCPUs (Intel Xeon)."]}}